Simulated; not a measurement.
{"formula": "LuU4O4S5", "space_group": "I4/mmm", "property": "orbital make-up of the electronic states", "method": {"name": "r²SCAN, with Löwdin's projections of the states", "program": "our DFT code", "known_error": "In our tests on 61 crystals, our DFT code and VASP agreed within 0.05 eV on a centre and 1 point on a share nine times in ten, but another choice of orbitals often changes a share by 10 to 60% of itself, and typically moves a centre by 0.1 eV, or by 0.3 for an early metal's d and 0.7 for a metal's p."}, "notes": ["Our DFT code projects the states on free atoms' orbitals, made orthogonal by Löwdin's method, and our own script averages over energy, so counts and shares are approximate.", "A shell's centre is the mean energy of the middle 80% of its filled states, over all its element's atoms, and its marks are the means around their 10% and 90% points. Its count includes its share of the bonds, so a formally empty shell has one too.", "What a shell has below the lowest energy that is counted, as in the 2s bands of N, O and F, is left out, so its count can be short.", "Energies are from the Fermi level, and states are counted down to −12 eV. A shell may have gaps between its marks, so its centre is a mean and needn't be a level. Weight in a distant band can pull a mark far out, and the centre too.", "In reality the 5f states of U are much changed by spin–orbit coupling and by correlation, which are left out, so their figures are only a rough guide.", "Densities of states are of both spins, and are converged to about 5%, except beside narrow peaks and in dips. Those at the Fermi level are averaged over about 0.1 eV, so beside a steep edge they take in its tail.", "The rest of the states lies in shells that aren't named, such as most elements' outer s, or in no orbital, as between the atoms. Most metals' empty p shells aren't projected on, so their neighbours' counts and shares take in part of that weight.", "The d shells of Lu and U are wide enough to take in part of the neighbours' states, so their weight in the filled states and at the Fermi level can be too high.", "r²SCAN puts Lu's filled 4f levels too high, so their centre is too shallow.", "These states are calculated without spin–orbit coupling, which would split Lu 4f.", "The remaining notes are on the crystal's structure and ground state.", "A partly filled 5f shell has several states in r²SCAN, and a calculation can end in one that is up to 0.1 eV per atom above the lowest, with another gap and another ranking of the magnetic orders.", "The ground state's moments on uranium are the spins alone, without the orbital moments that spin–orbit coupling brings. The real moments on uranium, and their order, may be quite different, or they may vanish.", "r²SCAN puts the filled 5f levels of uranium too high and the empty ones too low, which can close a gap, and then makes its magnetic order unreliable.", "r²SCAN can give a metal moments that are too large, or that the real one lacks, and can choose the wrong order."], "caution": "The crystal's structure or ground state is in some doubt; see the notes after the results.", "structure": {"cell": {"a": 3.837, "c": 34.293}, "sites": [["Lu", "2a", 0, 0, 0], ["U", "4e", 0, 0, 0.1913], ["U", "4e", 0, 0, 0.3867], ["O", "8g", 0, 0.5, 0.1504], ["S", "2b", 0, 0, 0.5], ["S", "4e", 0, 0, 0.0768], ["S", "4e", 0, 0, 0.2778]], "relaxed_in": "r²SCAN", "starting_structure": "a measured one from the Crystallography Open Database"}, "values": {"filled_shells": {"Lu 5d": {"electrons_per_atom": 1.5, "centre_eV": -4.17, "lower_mark_eV": -5.6, "upper_mark_eV": -2.4}, "Lu 4f": {"electrons_per_atom": 14.0, "centre_eV": -5.76, "lower_mark_eV": -5.9, "upper_mark_eV": -5.7}, "U 6d": {"electrons_per_atom": 1.5, "centre_eV": -5.2, "lower_mark_eV": -6.7, "upper_mark_eV": -2.6}, "U 5f": {"electrons_per_atom": 2.8, "centre_eV": -1.31, "lower_mark_eV": -4.8, "upper_mark_eV": -0.5}, "O 2p": {"electrons_per_atom": 4.6, "centre_eV": -5.54, "lower_mark_eV": -6.6, "upper_mark_eV": -3.7}, "S 3p": {"electrons_per_atom": 4.6, "centre_eV": -3.66, "lower_mark_eV": -5.5, "upper_mark_eV": -2.5}}, "states_at_the_fermi_level_per_eV_per_atom": 0.32, "mean_states_per_eV_per_atom_in_ranges_from_the_fermi_level": {"−1.5 to 0 eV": 0.43, "−0.3 to 0 eV": 0.18, "0 to 0.3 eV": 0.69, "0 to 1.5 eV": 1.08}, "shares_at_the_fermi_level_percent": {"U 5f": 84, "U 6d": 5, "S 3p": 4, "Lu 5d": 3, "O 2p": 2, "the rest": 1}, "states_at_the_fermi_level_per_eV_per_atom_of_its_element": {"Lu 5d": 0.15, "Lu 4f": 0.0, "U 6d": 0.056, "U 5f": 0.93, "O 2p": 0.027, "S 3p": 0.032}}, "ground_state": {"method": "r²SCAN", "program": "our DFT code", "energy_above_hull_meV_per_atom": 0, "magnetic_order": "ferromagnetic", "kind_of_order_is_decided_in_this_method": false}, "notes_on_the_results": {"notes": ["Within 1.5 eV of the Fermi level the density of states, per eV and atom and averaged over about 0.1 eV, is highest (2.21) at +1.40 eV. Unaveraged, it is under 0.002, as in a gap or a very light band, from about −1.68 to −1.08 eV.", "The remaining notes are on the crystal's structure and ground state.", "The magnetic order is undecided, since the lowest states are too close to rank with confidence."]}, "run_times": {"this_property": ["Our DFT code, r²SCAN single point with density of states (14 atoms, 9×9×9 k-mesh, 17×17×17 k-mesh for the density of states, spin-polarised): 2.4 min on 16 vCPUs (AMD EPYC)."]}}